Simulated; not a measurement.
{"formula": "SrCu3Rh4O12", "space_group": "Im-3", "property": "magnetic ground state among collinear orders", "method": {"name": "r²SCAN", "program": "dft", "known_error": "On oxides and halides that come out as metals without a U in our tests, it told rightly whether a magnet has a net moment or is an antiferromagnet in 25 of 44, and gave moments to 32 of 38 that have no magnetic order. Its competing phases and elements may have used any of our builds. Put on one zero, their energies agreed within 0.13 meV per atom in nine of ten, but about one magnetic run in fifty ended in another state."}, "notes": ["The moments are spins alone, and a site's is that within a sphere whose radius is about 0.4 of its atom's shortest bond.", "r²SCAN binds monovalent Cu in oxides too weakly against divalent Cu and the metal, by about 0.1 eV for each Cu atom in our test against measurement. So it makes Cu₂O unstable against CuO and Cu, though the real one is stable.", "Without a U, r²SCAN can turn an insulating oxide or halide with moments into a metal.", "r²SCAN can give a metal moments that are too large, or that the real one lacks, and can choose the wrong order."], "caution": "Some of these results are doubtful; see the notes after them.", "structure": {"cell": {"a": 7.417}, "sites": [["Sr", "2a", 0, 0, 0], ["Cu", "6b", 0, 0.5, 0.5], ["Rh", "8c", 0.25, 0.25, 0.25], ["O", "24g", 0, 0.1697, 0.315]], "relaxed_in": "r²SCAN", "starting_structure": "a calculated one from the Alexandria database"}, "values": {"magnetic_order": "ferromagnetic", "kind_of_order_is_decided_in_this_method": true, "net_moment_μB_per_formula_unit": 1.0, "magnetisation_T": 0.057, "site_moments_μB": {"Cu": -0.03, "Rh": 0.14, "O": 0.03}, "spin_polarisation_at_fermi_level_percent": -90, "whole_band_gap_of_the_insulating_spin_eV": 0.19, "list_of_orders": [{"order": "parallel spins", "energy_meV_per_magnetic_atom": 0}, {"order": "no moments", "energy_meV_per_magnetic_atom": 7.2}]}, "ground_state": {"method": "r²SCAN", "program": "dft", "energy_above_hull_meV_per_atom": 2}, "notes_on_the_results": {"notes": ["By their coarse meshes of k-points, the list's energies can be several meV off.", "The polarisation is averaged over about 0.1 eV, and is negative since it favours the minority spin.", "This is the lowest state found from seven collinear starts. The list's distances and energies, per Rh, are from rougher runs with fewer k-points, on the structure relaxed from parallel spins. With the full k-points, and relaxed only where that promised a gain, the best other state lies 7.2 meV per Rh higher.", "It is a half-metal, with its gap in the majority spin. The polarisation's average reaches an edge of that gap, so the polarisation isn't a half-metal's 100% in the other spin, and the crystal may only be near one."]}}